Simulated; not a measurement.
{"material": "amorphous B₀.₆Dy₀.₄O₀.₉₁N₀.₃₉ on 4H-SiC", "family": "amorphous insulators on GaN and silicon carbide", "design": {"channel": "4H-SiC", "host": "B", "guest": "Dy", "share": 0.4, "nitrogen": 0.3}, "what": "one cell of amorphous B₀.₆Dy₀.₄O₀.₉₁N₀.₃₉", "formula": "Dy21B31N20O48", "method": "Quenched from the melt with the learned potential PET-MAD, which also gave the vibrations, and relaxed with its cell in r²SCAN (our DFT code). The gap with vibrations is from one snapshot, so its difference from the gap at rest is noisy. A gap is at Γ. It passes over one filled level for every 20 anions, and up to as many empty ones that are spread over fewer than ten atoms. The optical permittivity is from r²SCAN in VASP.", "check_against_measurements": {"summary": "Barriers for holes were compared with 18 photoemission values from three groups, mostly of simple oxides on GaN. A change of insulator within one group's values was 0.63 eV off, against 1.03 eV for predicting no change, but among the metal oxides alone it was hardly better than predicting no change. Barriers for electrons failed the same check (1.6 eV off, no better than no change), and oxynitrides, the interface's own dipole and the other properties are unchecked.", "properties": {"barrier for holes": {"bar": "missed, with an error in a change of 0.63 eV, where 0.5 was allowed and predicting no change gives 1.03", "least_change_taken_as_resolved": "0.65 eV"}}, "failed": {"barrier for electrons": "an error in a change of 1.63 eV, against a bar of 0.50 and 1.60 for predicting no change"}}, "known_limit": "Against 12 measured cases on GaN and SiC, ten of this method's conduction edges were within about 0.8 eV, as often high as low. MgO's was about 3 eV too low, and that of an oxide of Al and Ti 1.5 eV too high. So a change in the barrier for electrons between insulators was no better than predicting none. Where our DFT code holds a lanthanide's 4f shell in the core, it uses pslibrary's PAW files with an added f projector. That projector was set by agreement with VASP, so a repeat in VASP isn't wholly independent.", "caveats": ["The learned potential treated Dy as Y. DFT has Dy with its 4f shell in the core, so the edges leave out any 4f levels.", "By our own rule, a cell is partly crystallised if its cations' strongest Bragg peak is over half a perfect crystal's. Glassy ones have 0.15 to 0.4 of it, and some lie between.", "The hybrid's gaps of these glasses can miss those of real films by about 2 eV either way. Silica's is 9.9 eV against a measured 8.9 (Afanas'ev and Stesmans, 2000), and MgO's barriers on GaN are 2.3 eV for holes and 0.1 for electrons, against a measured 1.2 and 2.8 (Supardan and colleagues, 2019)."], "quench_ps": 14.4, "partly_crystallised": false, "density_g_cm3": 5.346, "optical_permittivity_zz": 3.381, "gap_ev": {"r2scan": 4.19, "hse06": 5.098, "dielectric_dependent_pbe0": 6.22, "dielectric_dependent_pbe0_with_vibrations": 5.952}, "cations": {"B": {"anions_around": 2.935, "median_bond_angstrom": 1.415}, "Dy": {"anions_around": 6.952, "median_bond_angstrom": 2.35}}, "largest_force_left_ev_angstrom": 0.029, "structure_from_learned_potential": {"lattice_angstrom": [[11.519, 0.0, 0.0], [0.0, 11.519, 0.0], [0.0, 0.0, 11.519]], "sites_fractional": [["Dy", 0.0922, 0.9094, 0.9786], ["B", 0.0095, 0.1108, 0.7991], ["Dy", 0.8122, 0.9559, 0.0889], ["B", 0.7567, 0.2778, 0.5537], ["Dy", 0.8587, 0.804, 0.7717], ["O", 0.4866, 0.3684, 0.1082], ["O", 0.5398, 0.6098, 0.0753], ["O", 0.1812, 0.7264, 0.8968], ["O", 0.6063, 0.0875, 0.5937], ["B", 0.7351, 0.9083, 0.3166], ["N", 0.0754, 0.017, 0.8066], ["B", 0.0356, 0.7559, 0.6058], ["O", 0.8238, 0.1693, 0.1709], ["N", 0.7422, 0.1819, 0.4658], ["Dy", 0.9088, 0.762, 0.411], ["B", 0.3504, 0.5671, 0.4973], ["O", 0.8395, 0.4786, 0.7654], ["B", 0.6635, 0.8557, 0.5265], ["N", 0.2438, 0.8043, 0.0821], ["B", 0.0591, 0.0881, 0.1543], ["N", 0.2354, 0.1114, 0.5792], ["N", 0.1133, 0.4692, 0.7135], ["N", 0.6468, 0.5424, 0.362], ["Dy", 0.2134, 0.6468, 0.7171], ["O", 0.1248, 0.1074, 0.0543], ["N", 0.1824, 0.3252, 0.8802], ["Dy", 0.9499, 0.5137, 0.6115], ["O", 0.9961, 0.6912, 0.7112], ["Dy", 0.8495, 0.0265, 0.5556], ["N", 0.4294, 0.4919, 0.4216], ["O", 0.3776, 0.7752, 0.7361], ["O", 0.9486, 0.8511, 0.5796], ["B", 0.6973, 0.5794, 0.4804], ["O", 0.5639, 0.2891, 0.9266], ["O", 0.0789, 0.3545, 0.3883], ["O", 0.7377, 0.6585, 0.8061], ["N", 0.5226, 0.8392, 0.8812], ["O", 0.3465, 0.6345, 0.9903], ["B", 0.4257, 0.6556, 0.0923], ["Dy", 0.3475, 0.4267, 0.2338], ["O", 0.3395, 0.1865, 0.944], ["Dy", 0.7758, 0.308, 0.8414], ["Dy", 0.6602, 0.6954, 0.1941], ["B", 0.5569, 0.2784, 0.0614], ["B", 0.2967, 0.2793, 0.885], ["Dy", 0.6445, 0.1806, 0.254], ["B", 0.4914, 0.8319, 0.3962], ["B", 0.4243, 0.2223, 0.422], ["Dy", 0.4966, 0.4193, 0.6274], ["O", 0.1505, 0.8017, 0.6268], ["O", 0.0697, 0.8162, 0.3054], ["O", 0.4547, 0.7901, 0.0825], ["O", 0.0356, 0.665, 0.5128], ["B", 0.353, 0.8638, 0.0836], ["O", 0.9407, 0.1983, 0.7914], ["N", 0.0013, 0.4307, 0.2061], ["B", 0.7961, 0.2504, 0.0876], ["B", 0.6228, 0.1432, 0.4862], ["O", 0.8084, 0.6116, 0.4873], ["O", 0.9111, 0.8665, 0.9503], ["O", 0.6189, 0.5729, 0.5675], ["N", 0.1949, 0.9941, 0.2952], ["B", 0.2913, 0.9405, 0.3384], ["B", 0.147, 0.3963, 0.7924], ["O", 0.3771, 0.9776, 0.0759], ["B", 0.2546, 0.7165, 0.9885], ["B", 0.3172, 0.1906, 0.5748], ["N", 0.6755, 0.2825, 0.6551], ["O", 0.3459, 0.2343, 0.3272], ["O", 0.8085, 0.0006, 0.7487], ["O", 0.8485, 0.3523, 0.5357], ["Dy", 0.9018, 0.2601, 0.3541], ["O", 0.6925, 0.9962, 0.2521], ["Dy", 0.2225, 0.9596, 0.6933], ["O", 0.6573, 0.8279, 0.0491], ["B", 0.0879, 0.9246, 0.2576], ["B", 0.5992, 0.1801, 0.6733], ["N", 0.7458, 0.8971, 0.4409], ["Dy", 0.5655, 0.7077, 0.7081], ["Dy", 0.1538, 0.1658, 0.4075], ["O", 0.9799, 0.1171, 0.4565], ["O", 0.1776, 0.5145, 0.2932], ["B", 0.7319, 0.474, 0.2904], ["O", 0.6827, 0.2936, 0.089], ["B", 0.4121, 0.8522, 0.8205], ["B", 0.534, 0.5198, 0.3909], ["O", 0.7022, 0.479, 0.9104], ["B", 0.0905, 0.4352, 0.3011], ["N", 0.3766, 0.876, 0.3708], ["B", 0.7623, 0.0359, 0.8441], ["O", 0.7377, 0.3595, 0.3006], ["O", 0.5189, 0.1644, 0.0992], ["N", 0.5141, 0.1719, 0.7619], ["O", 0.2998, 0.6607, 0.456], ["B", 0.4865, 0.262, 0.8364], ["O", 0.3908, 0.3393, 0.823], ["O", 0.0497, 0.1828, 0.226], ["B", 0.9063, 0.4934, 0.2037], ["O", 0.5125, 0.54, 0.7694], ["O", 0.8759, 0.2928, 0.0117], ["O", 0.7983, 0.8239, 0.251], ["N", 0.3918, 0.2709, 0.5373], ["Dy", 0.3162, 0.1493, 0.1375], ["O", 0.7021, 0.8272, 0.6349], ["N", 0.806, 0.5491, 0.2202], ["B", 0.7596, 0.5433, 0.8281], ["O", 0.2364, 0.3222, 0.1331], ["O", 0.5427, 0.8407, 0.5086], ["B", 0.5528, 0.8174, 0.9973], ["O", 0.3733, 0.6184, 0.1964], ["Dy", 0.232, 0.7053, 0.293], ["O", 0.3438, 0.5362, 0.6103], ["Dy", 0.5109, 0.4859, 0.9419], ["O", 0.5553, 0.7787, 0.3154], ["Dy", 0.5021, 0.0513, 0.928], ["Dy", 0.0725, 0.301, 0.0531], ["N", 0.0128, 0.9727, 0.17], ["O", 0.3525, 0.9542, 0.834], ["N", 0.5318, 0.1669, 0.407], ["N", 0.7144, 0.0704, 0.9408]]}, "structure_after_r2scan": {"lattice_angstrom": [[11.352, 0.004, 0.208], [0.004, 11.572, -0.246], [0.208, -0.246, 11.348]], "sites_fractional": [["Dy", 0.1022, 0.9227, 0.9639], ["B", 0.0084, 0.1121, 0.7774], ["Dy", 0.8186, 0.9467, 0.0885], ["B", 0.7506, 0.2751, 0.5543], ["Dy", 0.8617, 0.8042, 0.7633], ["O", 0.518, 0.3712, 0.1228], ["O", 0.503, 0.5941, 0.1107], ["O", 0.1741, 0.7184, 0.8895], ["O", 0.607, 0.0812, 0.588], ["B", 0.7274, 0.9093, 0.3143], ["N", 0.0773, 0.0214, 0.7906], ["B", 0.0361, 0.7574, 0.5865], ["O", 0.8341, 0.1654, 0.1627], ["N", 0.7395, 0.1821, 0.4602], ["Dy", 0.9019, 0.7658, 0.3981], ["B", 0.3543, 0.5492, 0.5228], ["O", 0.8331, 0.4797, 0.7611], ["B", 0.6592, 0.8564, 0.5291], ["N", 0.2416, 0.8241, 0.0595], ["B", 0.0723, 0.0963, 0.1519], ["N", 0.2303, 0.1166, 0.5851], ["N", 0.1045, 0.4666, 0.7084], ["N", 0.6494, 0.5415, 0.3534], ["Dy", 0.2066, 0.647, 0.7047], ["O", 0.1422, 0.1167, 0.0504], ["N", 0.1835, 0.3271, 0.8695], ["Dy", 0.9505, 0.5053, 0.5995], ["O", 0.9978, 0.6869, 0.6879], ["Dy", 0.8462, 0.0322, 0.5564], ["N", 0.4336, 0.4926, 0.4313], ["O", 0.3703, 0.7735, 0.7343], ["O", 0.9446, 0.8484, 0.5695], ["B", 0.7051, 0.5817, 0.4629], ["O", 0.5603, 0.3008, 0.9227], ["O", 0.063, 0.3615, 0.4125], ["O", 0.7373, 0.6638, 0.8007], ["N", 0.5095, 0.8317, 0.885], ["O", 0.3336, 0.6349, 0.9982], ["B", 0.3978, 0.6636, 0.1093], ["Dy", 0.3674, 0.456, 0.2356], ["O", 0.3605, 0.206, 0.9268], ["Dy", 0.7749, 0.3173, 0.8486], ["Dy", 0.6539, 0.6853, 0.1909], ["B", 0.5698, 0.2812, 0.052], ["B", 0.3007, 0.2912, 0.8672], ["Dy", 0.6448, 0.1821, 0.2408], ["B", 0.4823, 0.8289, 0.4065], ["B", 0.4272, 0.2158, 0.419], ["Dy", 0.4999, 0.4059, 0.6376], ["O", 0.1493, 0.8057, 0.6083], ["O", 0.0672, 0.8286, 0.3047], ["O", 0.4473, 0.7893, 0.0908], ["O", 0.0429, 0.6688, 0.4829], ["B", 0.3505, 0.8725, 0.0836], ["O", 0.9336, 0.1937, 0.7619], ["N", 0.0127, 0.4354, 0.2222], ["B", 0.8163, 0.2412, 0.0752], ["B", 0.6217, 0.1351, 0.4794], ["O", 0.8127, 0.613, 0.4866], ["O", 0.9204, 0.8647, 0.9416], ["O", 0.6038, 0.5755, 0.5414], ["N", 0.1998, 0.0003, 0.3003], ["B", 0.2888, 0.9408, 0.3481], ["B", 0.1429, 0.3963, 0.784], ["O", 0.3868, 0.9841, 0.0866], ["B", 0.2467, 0.7213, 0.9826], ["B", 0.318, 0.1903, 0.5803], ["N", 0.6732, 0.2739, 0.6631], ["O", 0.348, 0.2337, 0.3281], ["O", 0.8069, 0.9965, 0.748], ["O", 0.836, 0.3563, 0.532], ["Dy", 0.8998, 0.2585, 0.351], ["O", 0.692, 0.9979, 0.2509], ["Dy", 0.2339, 0.9572, 0.6799], ["O", 0.6537, 0.8057, 0.0418], ["B", 0.0936, 0.9332, 0.2551], ["B", 0.5986, 0.1692, 0.6786], ["N", 0.7389, 0.9003, 0.4397], ["Dy", 0.561, 0.7105, 0.7093], ["Dy", 0.154, 0.1758, 0.4176], ["O", 0.9774, 0.1201, 0.4548], ["O", 0.1875, 0.5057, 0.3269], ["B", 0.7304, 0.469, 0.2772], ["O", 0.7041, 0.2821, 0.0558], ["B", 0.3977, 0.8475, 0.8273], ["B", 0.5459, 0.5314, 0.431], ["O", 0.7021, 0.4971, 0.9223], ["B", 0.0928, 0.4363, 0.3246], ["N", 0.3625, 0.872, 0.3958], ["B", 0.7615, 0.0254, 0.8501], ["O", 0.7372, 0.3548, 0.2862], ["O", 0.5231, 0.1691, 0.0872], ["N", 0.5164, 0.1526, 0.772], ["O", 0.3024, 0.6519, 0.5085], ["B", 0.4721, 0.2453, 0.8495], ["O", 0.3976, 0.3419, 0.8043], ["O", 0.0666, 0.1928, 0.2284], ["B", 0.9152, 0.4941, 0.2073], ["O", 0.5278, 0.5425, 0.7721], ["O", 0.9024, 0.2833, 0.0021], ["O", 0.7906, 0.8207, 0.2446], ["N", 0.3962, 0.265, 0.5385], ["Dy", 0.3251, 0.1624, 0.1434], ["O", 0.7011, 0.8246, 0.6345], ["N", 0.8088, 0.543, 0.2072], ["B", 0.7562, 0.5514, 0.8286], ["O", 0.2608, 0.34, 0.1283], ["O", 0.5368, 0.8374, 0.5177], ["B", 0.5444, 0.8073, 0.9999], ["O", 0.3288, 0.6469, 0.2119], ["Dy", 0.2094, 0.7019, 0.3603], ["O", 0.3414, 0.5095, 0.6332], ["Dy", 0.5055, 0.4895, 0.9462], ["O", 0.5468, 0.7774, 0.3183], ["Dy", 0.5062, 0.0377, 0.929], ["Dy", 0.0913, 0.3113, 0.0578], ["N", 0.0232, 0.9829, 0.1659], ["O", 0.3355, 0.9489, 0.845], ["N", 0.5319, 0.153, 0.3989], ["N", 0.7113, 0.0475, 0.9534]]}, "run_times": ["r²SCAN and HSE06 on the channel's crystal in our DFT code (8 atoms): 8 s on 16 vCPUs (Intel Xeon).", "melt, quench and vibrations of the glass with PET-MAD, 6 runs (120 atoms): 1,393 to 1,706 s each on 4 vCPUs (Intel Xeon).", "r²SCAN relaxation of the glass in our DFT code, 6 runs (120 atoms): 277 to 941 s each on 16 vCPUs (Intel Xeon).", "levels of the glass in our DFT code, once with HSE06 and twice with dielectric-dependent PBE0, 6 runs (120 atoms): 308 to 363 s each on 16 vCPUs (Intel Xeon).", "melt and quench of the insulator on the channel with PET-MAD, 10 runs (294 atoms): 1,207 to 2,501 s each on 16 vCPUs (AMD EPYC).", "r²SCAN relaxation of the stack in our DFT code, 10 runs (390 atoms): 227 to 602 s each on 16 vCPUs (Intel Xeon)."]}